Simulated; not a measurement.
{"material": "amorphous SiO₂/largely crystalline HfO₂ with an oxide layer of 75% Be and 25% Sc", "family": "dipole layers between amorphous silica and largely crystalline hafnia", "design": {"dopant": "Sc", "codopant": "Be", "share": 75}, "added_cations_1e14_per_cm2": {"Be": 5.44, "Sc": 1.81}, "method": "Learned potentials made this structure. NEP89 quenched the two films, and PET-MAD relaxed them, and then, with every mass set to 25 u, melted the middle of the stack at 5000 K, held it at 3200 K for 4.5 ps, cooled it to 1400 K in 9 ps and then to 100 K, and relaxed it. r²SCAN at 500 eV (PAW, Γ point, dipole correction) then relaxed it for up to 12 steps, towards 0.12 eV/Å. Atoms tagged 0 stayed where the potentials put them, and those tagged 2 moved as one body. The undoped stacks' and crystalline oxides' values were calculated beforehand in the DFT code, with the same PAW files. A threshold shift is the vacuum step of a blank, which is the same stack with a layer of HfO₂, less this stack's.", "check_against_measurements": "This method missed its check: for six elements, differences between mean shifts were 0.32 V off, where 0.25 was allowed and predicting no change gives 0.44. That supports a large change's direction, and not its size. The other quantities are unchecked. No measured shift was compared for Be. Measured with Sc alone, in other stacks: −0.05 V for a whole film of its oxide, with fixed charge taken out (Adachi et al., ECS Transactions 11(4), 157, 2007).", "limits": "There is no silicon channel, gate metal or fixed charge, and the layer was put at the interface by hand. The potentials have no explicit long-range electrostatics. PET-MAD's energies favour large dipoles more than r²SCAN's do, so it probably exaggerates differences between layers. The slab's free faces can set its gap. The melt's height is fixed by an assumed volume for each oxide, which the added thickness mostly repeats.", "note": "This is one small glass. Its step scatters from glass to glass by 0.6 to 1.2 V, depending on the layer, so only the mean of many is a prediction. A state's shares are as the DFT code divides it among the atoms, and another division would give other shares.", "zero_of_the_shifts": "The blank only adds HfO₂ to HfO₂, which should shift nothing, yet its vacuum step lies 0.26 ± 0.05 V from that of the stack with no layer, for an unknown cause. So the zero of these shifts is unsure by about that much, and those from the blank were mostly more negative than the measured ones.", "threshold_shift_of_all_cells_V": {"mean": 0.051, "standard_error": 0.065, "cells": 128, "mean_from_the_stack_with_no_layer": 0.316}, "r2SCAN": {"vacuum_step_hafnia_less_silica_eV": -0.797, "slab_gap_eV": 4.32, "highest_filled_state_shares": {"Si": 0.0, "O": 0.95, "Hf": 0.05, "Sc": 0.0, "Be": 0.0}, "lowest_empty_state_shares": {"Si": 0.01, "O": 0.27, "Hf": 0.24, "Sc": 0.46, "Be": 0.02}, "threshold_shift_V": -1.055, "largest_force_left_eV_per_angstrom": 0.055, "dopants": {"Be": {"effective_coordination_number": 3.24, "oxygen_bond_angstrom": 1.575, "share_of_its_oxygens_on_Si": 0.5, "share_of_its_oxygens_on_Hf": 0.6}, "Sc": {"effective_coordination_number": 4.65, "oxygen_bond_angstrom": 2.07, "share_of_its_oxygens_on_Si": 0.4, "share_of_its_oxygens_on_Hf": 0.7}}, "Si_O_Si_bridges": 42, "oxygens_on_one_Si": 12, "O_O_bonds": 0}, "structure_from_the_learned_potentials": {"cell_angstrom": [10.5, 10.5, 28.0], "elements": "Si Si Si O O O O O Si O O O O O O O O O Si O Si O O O Si O O O O O Si O Si O O Si Si O Si Si Si O O O Si O O O Si O O Si O Si Si O O O O O O O O Si O O O Si Si O Si Si Hf O O Hf Hf O Hf O O O O O O Hf O Hf O Hf Hf O O Hf Hf O O O O Hf O O Hf O O O O Hf Hf Hf O Hf O O O O O Hf O O O O O Hf O Hf Hf O Hf O O O Hf O Hf O O O O O Hf O O O O O O Sc O O Be Be O O Be O O Be Sc Be Be", "tags": "10100011001001011011010010101011010110001111011001101101000110010101100012212221222112122222121212221112112111221111212111212122111122222121112111111111111111111", "positions_angstrom": [[5.177, 7.695, 11.656], [5.356, 6.507, 5.958], [5.5, 1.647, 9.287], [4.18, 5.397, 5.797], [1.628, 4.806, 5.726], [1.114, 8.47, 7.892], [4.689, 2.589, 10.273], [5.856, 4.23, 11.922], [8.049, 5.33, 6.17], [6.78, 2.412, 8.623], [6.06, 10.408, 14.877], [6.089, 2.103, 6.106], [2.906, 4.525, 8.022], [3.391, 3.408, 12.368], [0.042, 10.028, 6.094], [6.214, 2.53, 14.827], [6.381, 6.748, 12.299], [6.75, 5.894, 5.365], [2.893, 5.605, 9.236], [7.942, 10.039, 11.597], [1.043, 8.726, 6.3], [5.317, 7.842, 10.017], [2.514, 9.02, 5.741], [9.442, 9.755, 8.426], [0.593, 1.883, 9.552], [4.476, 9.098, 7.644], [2.454, 9.628, 12.597], [7.927, 3.803, 6.678], [0.021, 10.066, 12.242], [8.487, 1.21, 6.875], [0.363, 4.732, 10.396], [1.656, 0.961, 10.416], [0.017, 8.71, 9.05], [0.228, 4.797, 12.008], [3.513, 2.834, 6.084], [0.649, 1.019, 11.737], [5.515, 1.236, 14.106], [0.571, 7.324, 5.64], [4.574, 1.642, 6.458], [4.758, 7.742, 8.478], [4.442, 3.827, 11.238], [9.984, 1.761, 10.844], [5.937, 0.321, 10.094], [5.484, 9.215, 12.225], [0.358, 5.767, 6.079], [0.996, 3.424, 9.68], [0.983, 8.836, 10.354], [5.62, 6.753, 7.541], [9.351, 6.058, 8.604], [1.472, 5.842, 9.995], [9.36, 4.95, 9.784], [4.083, 9.208, 6.064], [3.947, 5.085, 10.343], [0.605, 5.925, 13.151], [9.804, 0.37, 7.298], [9.56, 7.452, 9.367], [4.896, 7.964, 5.339], [0.142, 5.61, 7.7], [4.504, 1.344, 8.062], [6.092, 1.199, 12.588], [4.739, 5.474, 14.019], [0.369, 1.413, 8.002], [4.37, 0.25, 5.64], [6.082, 5.347, 13.068], [9.456, 5.36, 5.343], [0.772, 7.444, 12.594], [3.315, 7.041, 8.645], [1.2, 8.854, 11.957], [6.413, 10.434, 11.597], [8.207, 6.273, 7.49], [3.06, 4.377, 6.398], [7.349, 2.369, 7.087], [7.779, 9.47, 15.517], [9.847, 5.241, 22.605], [6.35, 8.048, 22.66], [8.171, 10.168, 18.59], [1.101, 9.199, 22.229], [9.849, 10.491, 22.606], [8.098, 3.948, 22.234], [0.857, 8.464, 17.252], [1.099, 7.729, 20.839], [1.097, 5.204, 20.647], [2.848, 5.241, 22.6], [5.613, 3.586, 17.658], [1.174, 0.816, 17.001], [2.849, 1.365, 21.13], [2.765, 3.79, 18.299], [8.101, 9.198, 22.233], [6.346, 2.798, 22.661], [6.348, 1.362, 21.136], [1.098, 3.949, 22.228], [8.096, 2.477, 20.847], [8.43, 0.554, 16.696], [2.85, 6.615, 21.13], [6.77, 7.137, 17.357], [4.607, 10.454, 20.648], [4.578, 1.247, 17.16], [2.85, 8.051, 22.656], [4.604, 5.205, 20.649], [4.599, 3.948, 22.231], [7.118, 4.754, 14.184], [2.845, 6.319, 18.79], [1.163, 10.055, 18.618], [8.1, 7.728, 20.844], [9.988, 5.829, 14.279], [1.086, 5.873, 16.7], [8.098, 5.202, 20.65], [2.607, 7.573, 17.017], [9.689, 5.043, 16.06], [2.364, 3.348, 14.058], [4.601, 7.729, 20.842], [9.847, 1.362, 21.133], [9.852, 9.164, 19.089], [10.125, 6.541, 18.897], [8.508, 8.385, 17.186], [6.139, 6.316, 19.058], [8.098, 10.452, 20.651], [2.762, 2.2, 17.121], [6.348, 5.239, 22.608], [10.213, 3.785, 17.75], [3.14, 7.41, 15.012], [2.878, 8.966, 18.755], [1.097, 10.454, 20.646], [9.982, 1.971, 16.886], [9.852, 8.05, 22.656], [4.551, 10.124, 18.446], [4.602, 9.199, 22.231], [1.097, 2.478, 20.839], [1.038, 5.114, 18.547], [3.869, 1.053, 14.065], [6.395, 1.13, 18.938], [9.764, 1.206, 18.841], [6.35, 6.612, 21.134], [4.599, 2.479, 20.841], [9.848, 6.614, 21.132], [6.349, 10.489, 22.609], [2.85, 10.491, 22.599], [8.886, 9.341, 14.036], [2.847, 2.801, 22.654], [4.069, 9.08, 16.658], [4.568, 5.036, 18.584], [2.802, 1.06, 18.968], [9.849, 2.8, 22.658], [6.348, 9.083, 18.299], [6.397, 7.938, 15.486], [4.901, 6.036, 16.854], [3.829, 7.235, 12.395], [5.383, 4.39, 15.66], [8.876, 3.192, 15.49], [3.648, 3.388, 15.556], [2.724, 0.505, 13.183], [5.709, 2.069, 17.903], [2.043, 5.366, 13.731], [8.027, 5.747, 16.738], [8.974, 9.761, 12.609], [1.143, 2.85, 15.659], [1.482, 1.579, 13.025], [7.583, 3.336, 14.65], [4.661, 8.721, 14.821], [3.416, 6.425, 13.745], [9.988, 7.933, 18.082]]}, "structure_after_r2SCAN": {"cell_angstrom": [10.5, 10.5, 28.0], "elements": "Si Si Si O O O O O Si O O O O O O O O O Si O Si O O O Si O O O O O Si O Si O O Si Si O Si Si Si O O O Si O O O Si O O Si O Si Si O O O O O O O O Si O O O Si Si O Si Si Hf O O Hf Hf O Hf O O O O O O Hf O Hf O Hf Hf O O Hf Hf O O O O Hf O O Hf O O O O Hf Hf Hf O Hf O O O O O Hf O O O O O Hf O Hf Hf O Hf O O O Hf O Hf O O O O O Hf O O O O O O Sc O O Be Be O O Be O O Be Sc Be Be", "tags": "10100011001001011011010010101011010110001111011001101101000110010101100012212221222112122222121212221112112111221111212111212122111122222121112111111111111111111", "positions_angstrom": [[5.124, 7.766, 11.622], [5.356, 6.507, 5.958], [5.487, 1.67, 9.281], [4.18, 5.397, 5.797], [1.628, 4.806, 5.726], [1.114, 8.47, 7.892], [4.667, 2.623, 10.24], [5.798, 4.26, 11.905], [8.049, 5.33, 6.17], [6.78, 2.412, 8.623], [5.897, 10.511, 14.794], [6.089, 2.103, 6.106], [2.906, 4.525, 8.022], [3.296, 3.448, 12.291], [0.042, 10.028, 6.094], [6.059, 2.646, 14.736], [6.32, 6.806, 12.228], [6.75, 5.894, 5.365], [2.882, 5.613, 9.226], [7.888, 10.107, 11.577], [1.043, 8.726, 6.3], [5.314, 7.896, 9.995], [2.514, 9.02, 5.741], [9.442, 9.755, 8.426], [0.58, 1.906, 9.534], [4.476, 9.098, 7.644], [2.379, 9.699, 12.628], [7.927, 3.803, 6.678], [-0.057, 10.094, 12.208], [8.487, 1.21, 6.875], [0.359, 4.734, 10.374], [1.608, 0.984, 10.426], [0.017, 8.71, 9.05], [0.219, 4.798, 11.982], [3.513, 2.834, 6.084], [0.544, 1.053, 11.703], [5.385, 1.343, 14.028], [0.571, 7.324, 5.64], [4.574, 1.642, 6.458], [4.758, 7.742, 8.478], [4.397, 3.85, 11.211], [9.917, 1.794, 10.768], [5.893, 0.332, 10.068], [5.425, 9.279, 12.206], [0.358, 5.767, 6.079], [0.998, 3.439, 9.645], [0.98, 8.884, 10.342], [5.62, 6.753, 7.541], [9.351, 6.058, 8.604], [1.459, 5.853, 9.978], [9.35, 4.942, 9.771], [4.083, 9.208, 6.064], [3.947, 5.129, 10.327], [0.526, 5.978, 13.099], [9.804, 0.37, 7.298], [9.57, 7.448, 9.374], [4.896, 7.964, 5.339], [0.142, 5.61, 7.7], [4.504, 1.344, 8.062], [6.008, 1.277, 12.527], [4.646, 5.558, 13.931], [0.369, 1.413, 8.002], [4.37, 0.25, 5.64], [6.003, 5.422, 13.007], [9.456, 5.36, 5.343], [0.693, 7.492, 12.542], [3.315, 7.041, 8.645], [1.158, 8.904, 11.949], [6.357, 10.492, 11.579], [8.207, 6.273, 7.49], [3.06, 4.377, 6.398], [7.349, 2.369, 7.087], [7.596, 9.517, 15.389], [9.564, 5.395, 22.454], [6.067, 8.202, 22.51], [7.909, 10.306, 18.45], [0.817, 9.353, 22.079], [9.566, 10.645, 22.455], [7.814, 4.102, 22.083], [0.606, 8.594, 17.104], [0.816, 7.883, 20.688], [0.814, 5.358, 20.496], [2.564, 5.395, 22.45], [5.367, 3.709, 17.587], [0.929, 0.935, 16.881], [2.566, 1.519, 20.98], [2.496, 3.931, 18.176], [7.817, 9.352, 22.083], [6.062, 2.952, 22.51], [6.064, 1.516, 20.985], [0.815, 4.103, 22.078], [7.813, 2.631, 20.697], [8.232, 0.629, 16.529], [2.566, 6.769, 20.98], [6.495, 7.252, 17.22], [4.324, 10.608, 20.497], [4.331, 1.378, 17.026], [2.566, 8.205, 22.505], [4.321, 5.359, 20.498], [4.316, 4.102, 22.08], [7.048, 4.855, 14.108], [2.57, 6.462, 18.644], [0.915, 10.161, 18.481], [7.816, 7.882, 20.694], [9.85, 5.893, 14.159], [0.823, 6.004, 16.561], [7.814, 5.356, 20.5], [2.357, 7.697, 16.874], [9.41, 5.159, 15.937], [2.238, 3.437, 13.978], [4.318, 7.883, 20.692], [9.563, 1.516, 20.983], [9.587, 9.302, 18.931], [9.849, 6.678, 18.736], [8.261, 8.45, 17.05], [5.848, 6.464, 18.918], [7.814, 10.606, 20.5], [2.516, 2.341, 17.009], [6.065, 5.393, 22.457], [9.98, 3.913, 17.587], [2.967, 7.504, 14.893], [2.627, 9.089, 18.621], [0.814, 10.608, 20.496], [9.747, 2.072, 16.761], [9.568, 8.204, 22.506], [4.296, 10.253, 18.296], [4.319, 9.353, 22.081], [0.813, 2.632, 20.689], [0.774, 5.253, 18.405], [3.746, 1.184, 13.976], [6.142, 1.259, 18.791], [9.468, 1.364, 18.704], [6.067, 6.766, 20.984], [4.316, 2.633, 20.691], [9.564, 6.768, 20.982], [6.066, 10.643, 22.459], [2.567, 10.645, 22.449], [8.786, 9.305, 13.98], [2.563, 2.955, 22.504], [3.799, 9.23, 16.508], [4.285, 5.171, 18.458], [2.54, 1.189, 18.823], [9.566, 2.954, 22.508], [6.093, 9.216, 18.135], [6.143, 8.046, 15.346], [4.637, 6.144, 16.727], [3.755, 7.336, 12.334], [5.252, 4.505, 15.605], [8.712, 3.274, 15.349], [3.496, 3.514, 15.476], [2.595, 0.616, 13.146], [5.452, 2.191, 17.771], [1.969, 5.456, 13.673], [7.691, 5.8, 16.586], [8.907, 9.749, 12.574], [0.978, 2.95, 15.523], [1.344, 1.645, 12.983], [7.424, 3.421, 14.532], [4.424, 8.866, 14.673], [3.323, 6.502, 13.671], [9.72, 8.065, 17.927]]}, "run_times": ["melt and quench of 2 cells with the learned potential PET-MAD, 64 runs (161 atoms): 1,920 to 4,810 s each on 4 vCPUs (AMD EPYC, Intel Xeon).", "r²SCAN relaxation, 128 runs (161 atoms): 111 to 1,269 s each on 16 vCPUs (AMD EPYC, Intel Xeon).", "HSE06 single point, 4 runs (161 atoms): 605 to 812 s each on 16 vCPUs (AMD EPYC, Intel Xeon)."]}